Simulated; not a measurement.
{"formula": "Zn3AsI2Cl", "space_group": "Pm", "property": "refractive index and optical absorption", "method": {"name": "r²SCAN+rVV10 by independent particles, moved to HSE06's gap, without excitons, local fields, phonons or spin–orbit coupling", "program": "dft", "known_error": "In our tests on 54 crystals with direct gaps over 1.2 eV, it missed the refractive index measured below the gap by 3% on average, while Abbe numbers were about a quarter too high, and absorption near the edge was often only half the measured."}, "notes": ["If p, d or f levels of I form a band edge, spin–orbit coupling mixes them, which can shrink the spread between polarisations.", "The onsets share the error of HSE06's gap. In our tests on 150 semiconductors to which it gave 1 to 4 eV, HSE06 missed the measured gap by 0.3 eV on average, and was up to about 1 eV too narrow in ionic ones.", "The remaining notes are on the crystal's structure and ground state.", "The gap in r²SCAN+rVV10 is typically 20 to 30% too narrow, by our tests."], "caution": "Some of these results are doubtful; see the notes after them.", "values": {"refractive_index_at_long_wavelengths": 2.29, "electronic_permittivity": 5.24, "refractive_index_at_589_nm": 2.46, "refractive_index_at_589_nm_by_polarisation": {"at 3° from a": 2.38, "nearly perpendicular to the ab plane": 2.48, "along b": 2.52}, "birefringence_at_long_wavelengths": 0.075, "birefringence_at_589_nm": 0.137, "abbe_number": null, "onset_of_direct_absorption_at_1_per_μm_eV": 2.4, "onset_above_band_gap_eV": 0.3, "onset_of_direct_absorption_at_10_per_μm_eV": 3.8, "direct_absorption_at_589_nm_per_μm": 0.18, "efficiency_of_an_ideal_solar_cell_0.5_μm_thick_by_direct_absorption_percent": 14.0}, "structure": {"cell": {"a": 6.919, "b": 4.128, "c": 6.903, "beta": 89.83}, "sites": [["Zn", "1a", 0, 0, 0], ["Zn", "1a", 0.2763, 0, 0.5237], ["Zn", "1b", 0.4544, 0.5, 0.9561], ["As", "1a", 0.314, 0, 0.8635], ["I", "1a", 0.9335, 0, 0.3729], ["I", "1b", 0.4667, 0.5, 0.3601], ["Cl", "1b", 0.8115, 0.5, 0.903]], "relaxed_in": "r²SCAN+rVV10", "starting_structure": "a calculated one, made by putting other elements into a structure from the Materials Project or the Crystallography Open Database and relaxing it with the learned potential PET-OMat"}, "ground_state": {"method": "r²SCAN+rVV10", "program": "dft", "energy_above_hull_meV_per_atom": 29, "magnetic_order": "none"}, "notes_on_the_results": {"notes": ["Every transition is moved up by 0.55 eV, which makes the least direct gap 2.10 eV, as in HSE06. That is also its band gap.", "The transition across r²SCAN+rVV10's least direct gap, at Γ, is allowed: its Kane energy 2|p|²/m is 1.57 eV, as a mean over polarisations.", "Direct absorption that is under 1 per μm, but can still matter in a thick piece, begins at the least direct gap of 2.10 eV.", "Some polarisation reaches 1 per μm at 2.13 eV, and at 2.93 eV all of them do, a spread of 0.80 eV. The first polarisation lies along b and the last at 38° from a, 90° apart.", "Up to 9 eV, the mean ε₂, smoothed by 0.1 eV, has peaks of 7.3 at 5.2 eV and 7.3 at 7.0 eV.", "Light of 589 nm lies above the direct gap, so the index there is the real part of a complex one, which we haven't tested and which can change fast with the wavelength. The mean index rises by 0.1085 from 656 to 486 nm, for an Abbe number of 13.5, which doesn't count, since the crystal absorbs at or near those wavelengths.", "Sunlight (AM1.5G) offers 12.5 mA/cm² above the band gap of 2.10 eV, of which a film 500 nm thick on a mirror, with no reflection at its front, absorbs 8.5. With only the radiative loss of a perfect absorber with that gap, a film's efficiency would be 14.0%."]}, "run_times": {"this_property": ["HSE06 single point with band energies (7 atoms, 54 k-points, bands at 3 k-points): 30 s on 16 vCPUs (Intel Xeon).", "r²SCAN+rVV10 single point with independent-particle optics (7 atoms, 80 k-points, 20-point k-mesh for the optics, 82 bands, k·p interpolation between the k-points): 75 s on 4 vCPUs (Intel Xeon).", "r²SCAN+rVV10 single point with independent-particle optics (7 atoms, 80 k-points, 1 k-point for the optics, 14 empty bands): 70 s on 4 vCPUs (Intel Xeon).", "Together these used 18 vCPU-minutes."]}}